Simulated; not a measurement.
{"formula": "Ta3Mo", "space_group": "Cmmm", "property": "optical response and colour of a metal", "method": {"name": "r²SCAN", "program": "dft", "known_error": "In our tests on 21 metals, its reflectance near 633 nm missed the measured one by 4 percentage points in the median, but by 19 to 28 in copper, TiN and AuAl₂, and in an earlier test by 38 in VN."}, "notes": ["The spectrum is that of independent particles, without local fields or spin–orbit coupling. The free electrons' damping isn't calculated, but taken as 0.1 eV. The transitions between bands are smeared by 0.1 eV, and their lifetimes, which would smooth peaks and dips, are left out.", "A reflectance is a flat surface's at normal incidence, and the colour is that of its mirror reflection in daylight. They and ε are means over polarisations. The film is free-standing and has that mean ε, and the sunlight is AM1.5G. The sphere is far smaller than the wavelength, and a value for a range is a mean over photon energy.", "The lowest plasmon is taken as the first energy at which ε₁ rises through zero with an ε₂ under 2, or under 5 if that zero is sharp. The strongest peak of energy loss can lie far higher. Over 8 eV ε₁ often grazes zero, so the plasmon can be many eV wide, and another zero could have counted. Its energy hasn't been tested against measurement."], "values": {"unscreened_plasma_energy_of_free_electrons_eV": 7.1, "least_unscreened_plasma_energy_over_polarisations_eV": 6.45, "polarisation_of_plasmon_and_onset": "along c", "lowest_plasmon_eV": 22.83, "interband_onset_eV": null, "reflectance_percent": {"450 nm": 49, "550 nm": 48, "633 nm": 52, "650 nm": 54}, "permittivity_at_633_nm": {"ε1": -2.0, "ε2": 15}, "interband_ε2": {"0.5 eV": 80, "0.75 eV": 43, "1 eV": 23, "1.25 eV": 15, "1.5 eV": 14, "2 eV": 15, "3 eV": 19, "5 eV": 16}, "plasmonic_quality_−ε1/ε2_at_633_nm": 0.13, "colour_CIELAB": {"L*": 75, "a*": 3, "b*": 0, "C*": 3}, "sunlight_absorbed_by_an_opaque_piece_percent": 35, "daylight_through_a_10_nm_film_percent": 27, "width_of_hyperbolic_range_eV": 0.0, "absorption_of_a_small_sphere_in_water_um2_per_um3": {"400 to 700 nm": 14, "700 to 1350 nm": 5.1}, "mean_interband_ε2_from_800_to_2500_nm": 31}, "structure": {"cell": {"a": 6.586, "b": 12.992, "c": 3.245}, "sites": [["Ta", "4e", 0.25, 0.25, 0], ["Ta", "4g", 0.2358, 0, 0], ["Ta", "4j", 0, 0.379, 0.5], ["Mo", "4j", 0, 0.128, 0.5]], "relaxed_in": "r²SCAN", "starting_structure": "a calculated one from the Alexandria database"}, "ground_state": {"method": "r²SCAN", "program": "dft", "energy_above_hull_meV_per_atom": 30, "magnetic_order": "none"}, "notes_on_the_results": {"notes": ["The free electrons' plasma energy is 7.10 eV (7.1 along a, 6.5 along b and 7.7 along c). The plasmon is given for light polarised along c, where the crystal conducts best. That polarisation's ε₁ first rises through zero at 2.08 eV, but with an ε₂ of 14 that is too damped to count as a plasmon. The lowest zero that is sharp, or has little loss, is the plasmon at 22.83 eV.", "Up to 8 eV, the mean ε₂ of the transitions between bands has a local peak of 19 at 3.2 eV. For light polarised along c, the ε₂ of the transitions between bands is already over 1 at 0.3 eV, the lowest energy that is looked at, so no onset is given. A clear window, in which it stays under 1 just above the plasmon, is looked for only where the plasmon lies under 5 eV.", "The absorption of a small sphere of it in water has no strong, clear peak between 0.5 and 5 eV, but rises to 32 μm² per μm³ by 5 eV. The sphere's plasmon needs ε₁ near −3.5 and a small ε₂.", "From 3.76 eV to 4.77 eV, ε₁ is negative for one polarisation and positive for another, and that is the widest of several such stretches. But to count as hyperbolic it has to be larger in size than ε₂ in both, and no such range is 0.05 eV wide. Within that stretch it comes nearest at 4.52 eV, where ε is 1.6 + 16i along a, −0.93 + 14i along b and −2.1 + 14i along c.", "The remaining notes are on the crystal's structure and ground state.", "Another structure of this formula, one from Alexandria in space group Immm, lies 22 meV per atom below the crystal."]}, "run_times": {"this_property": ["r²SCAN single point with independent-particle optics (8 atoms, 448 k-points, 224-point k-mesh for the optics, 138 bands, k·p interpolation between the k-points): 2.5 min on 4 vCPUs (Intel Xeon)."]}}